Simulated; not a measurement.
{"formula": "CaCoC2", "space_group": "Amm2", "property": "electric field gradients and quadrupole couplings", "method": {"name": "r²SCAN", "program": "dft", "known_error": "These runs use the DFT code's usual PAW data, as the ground state did."}, "notes": ["The gradients are for atoms at rest. Vzz is the tensor's principal value of largest size. A coupling is the size of eQVzz/h, for the isotope's tabulated quadrupole moment Q (Stone, IAEA, INDC(NDS)-0833, 2021).", "The remaining notes are on the crystal's structure and ground state.", "r²SCAN puts the magnetic metals Cr, Fe and Co too low in energy beside many of their compounds, so one that has been made can seem unstable, most of all where that element is among its competing phases.", "r²SCAN can give a metal moments that are too large, or that the real one lacks, and can choose the wrong order."], "caution": "Some of these results are doubtful; see the notes after them.", "values": {"sites": {"Ca": {"Vzz_1e21_V_per_m2": -1.84, "asymmetry": 0.01, "isotope": "43Ca", "quadrupole_coupling_size_MHz": 1.81, "highest_NQR_line_MHz": 0.389}, "Co": {"Vzz_1e21_V_per_m2": 8.47, "asymmetry": 0.93, "Vzz_axis": "at 73° to its shortest bond (to C)", "isotope": "59Co", "quadrupole_coupling_size_MHz": 86.0, "highest_NQR_line_MHz": 16.7}, "C": {"Vzz_1e21_V_per_m2": -3.72, "asymmetry": 0.78}}}, "structure": {"cell": {"a": 3.802, "b": 4.512, "c": 5.86}, "sites": [["Ca", "2a", 0, 0, 0], ["Co", "2b", 0.5, 0, 0.3843], ["C", "4e", 0.5, 0.1496, 0.7015]], "relaxed_in": "r²SCAN", "starting_structure": "a calculated one from the Open Quantum Materials Database"}, "ground_state": {"method": "r²SCAN", "program": "dft", "energy_above_hull_meV_per_atom": 57, "magnetic_order": "antiferromagnetic"}, "notes_on_the_results": {"notes": ["At Ca and C, a coarser mesh of k-points may change the gradient by up to a quarter, or by 0.04 × 10²¹ V/m² where it is small.", "The gradients are those of the magnetic state, whose order, uneven filling of the orbitals or slight distortion can give a site a gradient or an asymmetry that the structure's symmetry forbids. Where it makes a site's atoms differ, the largest is given. Vzz runs from −1.84 to −1.52 at Ca. An NQR line leaves out the hyperfine field of that order, which would split it.", "Where the asymmetry is near 1, Vzz's sign and axis say little.", "The remaining notes are on the crystal's structure and ground state.", "In its magnetic order, a distortion shifts atoms by up to 0.02 Å, which is averaged out in the structure that is given."]}, "run_times": {"this_property": ["r²SCAN single point with electric field gradients (16 atoms, 1,152 k-points, spin-polarised): 47 s on 16 vCPUs (AMD EPYC).", "r²SCAN single point with electric field gradients on a coarser k-mesh as a check (16 atoms, 484 k-points, spin-polarised): 3.5 min on 4 vCPUs (Intel Xeon).", "Together these used 26 vCPU-minutes."]}}